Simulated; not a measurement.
{"formula": "Fe5Ga3", "space_group": "Cmmm", "property": "surface energy and work function", "of": {"face": "(1 1 0)", "terminations": ["FeGa, with FeGa at 1.39 Å and 2 Fe at 2.71 Å beneath it as cut", "FeGa, with 2 Fe at 1.32 Å beneath it as cut"]}, "method": {"name": "r²SCAN on a slab", "program": "dft", "known_error": "In our r²SCAN tests on four faces of Fe and Ni, work functions were 0.25 to 1.0 eV too low, and Fe's mean surface energy matched measurement; other magnets' are untested."}, "notes": ["The slab was started in the crystal's magnetic order, and no other was tried at the face.", "The surface stress is rough: in our test on one face of a metal, it went from 0.8 to 1.9 N/m with the mesh and the thickness.", "The moments are sizes, for each element's outermost atoms, however deep those lie. Each is within a sphere whose radius is about 0.4 of its atom's shortest bond, so a change in that bond at the face changes the value by that alone.", "The cut breaks 37.3 Fe–Ga (2.57 to 2.78 Å), 16.0 Fe–Fe (2.60 to 2.71 Å) and 10.6 Ga–Ga (2.68 Å) bonds per nm², for the two new faces together.", "The slab's two sides differ, so its energy and stress are their means, and any pair of numbers is in the order of the terminations.", "The slab is bare and stoichiometric. A learned potential (PET-OMat) chose its cut and starting positions, from which r²SCAN relaxed it, with its middle held. A reconstruction may have been missed, and no other thickness was tried.", "The remaining notes are on the crystal's structure and ground state.", "r²SCAN puts the magnetic metals Cr, Fe and Co too low in energy beside many of their compounds, so one that has been made can seem unstable, most of all where that element is among its competing phases.", "r²SCAN can give a metal moments that are too large, or that the real one lacks, and can choose the wrong order."], "structure": {"cell": {"a": 7.571, "b": 7.738, "c": 3.471}, "sites": [["Fe", "2a", 0, 0, 0], ["Fe", "4e", 0.25, 0.25, 0], ["Fe", "4h", 0.2499, 0, 0.5], ["Ga", "2b", 0.5, 0, 0], ["Ga", "4j", 0, 0.2368, 0.5]], "relaxed_in": "r²SCAN", "starting_structure": "a calculated one from the Alexandria database", "slab": {"atoms": 24, "thickness_A": 16.2, "surface_cell": {"a": 3.47, "b": 5.41, "gamma": 90.0}}}, "values": {"mean_surface_energy_J_per_m2": 1.72, "work_function_eV": [4.44, 4.11], "mean_tensile_surface_stress_averaged_over_directions_N_per_m": 2.3, "outer_atoms_move_out_from_slab_middle_A": [{"Ga": 0.1, "Fe": -0.22}, {"Ga": 0.02, "Fe": -0.14}], "moment_within_spheres_of_topmost_atoms_μB": [{"Fe": 2.93}, {"Fe": 2.99}], "their_moment_within_spheres_in_the_crystal_μB": [{"Fe": 2.78}, {"Fe": 2.73}]}, "ground_state": {"method": "r²SCAN", "program": "dft", "energy_above_hull_meV_per_atom": 27, "magnetic_order": "ferromagnetic"}, "notes_on_the_results": {"notes": ["Another cut of this face gives 1.62 J/m²."]}, "run_times": {"this_property": ["The learned potential PET-OMat, first guess at the structure, which DFT may not use (8 atoms): 9 s on 4 vCPUs (AMD EPYC).", "The learned potential PET-OMat, screening and relaxations of candidate slabs, 3 runs (at most 96 atoms): from 38 s (1 face) to 3.1 min (12 faces) on 16 vCPUs (AMD EPYC), summing to 5.0 min.", "r²SCAN relaxation in a fixed cell (48 atoms, 35 k-points, spin-polarised, cell with vacuum, 5 steps): 9 s on one H100 GPU.", "r²SCAN relaxation in a fixed cell (48 atoms, 33 k-points, spin-polarised, cell with vacuum, 5 steps): 4.0 min on 16 vCPUs (AMD EPYC).", "r²SCAN single point, 3 runs (spin-polarised): from 67 s (16 atoms, 1,088 k-points) to 6.2 min (48 atoms, 64 k-points, cell with vacuum) on 16 vCPUs (AMD EPYC), summing to 12 min.", "r²SCAN single point, 2 runs (spin-polarised): 3.1 min (8 atoms, 1,920 k-points) and 4.6 min (24 atoms, 160 k-points, cell with vacuum) on 4 vCPUs (Intel Xeon).", "r²SCAN single point, 4 runs (spin-polarised): from 67 s (8 atoms, 2,176 k-points) to 4.6 min (24 atoms, 128 k-points, cell with vacuum) on 4 vCPUs, summing to 12 min.", "r²SCAN single point (48 atoms, 80 k-points, spin-polarised, cell with vacuum): 3.1 min on 16 vCPUs (AMD EPYC).", "r²SCAN relaxation in a fixed cell, 3 runs (spin-polarised, cell with vacuum, 5 steps): from 5 s (24 atoms, 55 k-points) to 7 s (24 atoms, 77 k-points) on one H100 GPU, summing to 19 s.", "Together these used 7.7 vCPU-hours and 28 s of an H100.", "These runs were for 5 cuts of its faces together."]}}